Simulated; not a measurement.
{"formula": "YHBr2", "space_group": "R3m", "property": "effective masses", "method": {"name": "r²SCAN+rVV10 without spin–orbit coupling or phonons, as the bare bands' conductivity masses, averaged over each edge's carriers at 300 K", "program": "The DFT code and BoltzTraP2 26.3.1", "known_error": "In our tests against HSE06 with spin–orbit coupling, r²SCAN's mean masses were 8% off for the electrons of 12 semiconductors and 13% off for the holes of nine, which were mostly too light."}, "notes": ["A carrier's mass is the harmonic mean over directions.", "The distance to the next band is the least at one k-point, among the states within 0.1 eV of the edge.", "Coordinates of k are in the reciprocal axes of the conventional cell.", "The remaining notes are on the crystal's structure and ground state.", "The gap of a halide in r²SCAN+rVV10 is typically 25 to 35% too narrow, by our tests."], "structure": {"cell": {"a": 3.816, "c": 21.022}, "sites": [["Y", "3a", 0, 0, 0], ["H", "3a", 0, 0, 0.3333], ["Br", "3a", 0, 0, 0.5758], ["Br", "3a", 0, 0, 0.7575]], "relaxed_in": "r²SCAN+rVV10", "starting_structure": "a calculated one from the Alexandria database"}, "values": {"electron_mass_mₑ": 1.3, "electron_masses_by_direction_mₑ": {"in the ab plane": 1.7, "along c": 0.88}, "electron_density_of_states_mass_mₑ": 5.0, "effective_density_of_conduction_states_at_300_K_per_cm3": 2.8e+20, "conduction_bottom_at": "near k = (0.16, 0, 0)", "distance_to_the_next_conduction_band_eV": 0.19, "hole_mass_mₑ": 1.3, "hole_masses_by_direction_mₑ": {"in the ab plane": 1.6, "along c": 0.92}, "hole_density_of_states_mass_mₑ": 1.6, "effective_density_of_valence_states_at_300_K_per_cm3": 5.1e+19, "valence_top_at": "zone-boundary point k = (0, 0, 1.5)", "distance_to_the_next_valence_band_eV": 0.94}, "ground_state": {"method": "r²SCAN+rVV10", "program": "dft", "energy_above_hull_meV_per_atom": 0, "magnetic_order": "none"}, "run_times": {"this_property": ["r²SCAN+rVV10 single point with band energies, 6 runs (4 atoms, 108 k-points): from 6 s (bands at 1 k-point) to 15 s (bands at 320 k-points) on 4 vCPUs (Intel Xeon), summing to 65 s.", "BoltzTraP2, band interpolation and Boltzmann transport (4 atoms, 4 bands, 515 irreducible k-points): 7 s on 4 vCPUs (Intel Xeon).", "Together these used 4.8 vCPU-minutes."]}}